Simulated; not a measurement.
{"formula": "Ba2InGaO5", "space_group": "Imma", "property": "Seebeck coefficient against doping and temperature", "of": {"carriers": "electrons"}, "method": {"name": "Boltzmann equation at a constant relaxation time, on HSE06's bands with spin–orbit coupling, as our own script fitted them to its levels and r²SCAN's", "program": "The DFT code and BoltzTraP2 26.3.1"}, "notes": ["BoltzTraP2 interpolated the bands from 167 k-points that symmetry leaves distinct, and misses further points near the edges by about 1 meV.", "Each mass is that of one parabolic band with as many electrons and the same conductivity or Seebeck coefficient.", "The values without an axis are for grains of all orientations side by side.", "While one sign of carrier conducts, the coefficient depends on how the relaxation time changes with energy, and not on its length. The second set of values has scattering in proportion to the density of states, which in doped crystals missed measurements by more, nearly always falling short, and sometimes had the wrong sign.", "The highest power factor is sought among the dopings of 10¹⁷ to 10²¹ per cm³ that give the coefficient the carriers' own sign, and leave the Fermi level within 0.5 eV of the gap.", "Doping only moves the Fermi level in the static crystal's bands, which is crude at 10²¹ per cm³. Phonon drag and polarons are left out, and whether the crystal can be so doped or so heated isn't calculated.", "The remaining notes are on the crystal's structure and ground state.", "The gap of an oxide of Zn, Cd, In or tetravalent Sn in r²SCAN is often half the real one."], "caution": "Some of these results are doubtful; see the notes after them.", "values": {"net_doping_per_cm3": [1e+18, 1e+19, 1e+20, 1e+21], "seebeck_coefficient_microvolt_per_K": {"300 K": [-334, -152, -41, null], "600 K": [-424, -232, -80, null], "900 K": [-477, -282, -113, null]}, "seebeck_coefficient_with_scattering_by_density_of_states_microvolt_per_K": {"300 K": [-286, -115, -24, null], "600 K": [-375, -187, -49, null], "900 K": [-427, -234, -75, null]}, "seebeck_coefficient_by_axis_microvolt_per_K": {"a": {"300 K": [-334, -152, -41, null], "600 K": [-424, -231, -79, null], "900 K": [-477, -282, -113, null]}, "b": {"300 K": [-334, -152, -41, null], "600 K": [-424, -232, -80, null], "900 K": [-477, -282, -113, null]}, "c": {"300 K": [-334, -152, -41, null], "600 K": [-424, -232, -80, null], "900 K": [-477, -282, -114, null]}}, "conductivity_over_relaxation_time_1e18_per_ohm_m_s": {"300 K": [0.096, 0.95, 8.8, null], "600 K": [0.094, 0.93, 8.7, null], "900 K": [0.091, 0.91, 8.6, null]}, "conductivity_over_relaxation_time_by_axis_1e18_per_ohm_m_s": {"a": {"300 K": [0.093, 0.92, 8.5, null], "600 K": [0.091, 0.9, 8.4, null], "900 K": [0.088, 0.87, 8.3, null]}, "b": {"300 K": [0.1, 1.0, 9.2, null], "600 K": [0.098, 0.97, 9.1, null], "900 K": [0.095, 0.95, 9.0, null]}, "c": {"300 K": [0.095, 0.94, 8.7, null], "600 K": [0.092, 0.92, 8.6, null], "900 K": [0.09, 0.89, 8.5, null]}}, "fermi_level_above_the_conduction_band_bottom_eV": {"300 K": [-0.03, 0.05, 0.26, null], "600 K": [-0.12, 0.01, 0.25, null], "900 K": [-0.23, -0.04, 0.23, null]}, "conductivity_mass_in_electron_masses": {"300 K": [0.29, 0.3, 0.32, null], "600 K": [0.3, 0.3, 0.32, null], "900 K": [0.31, 0.31, 0.33, null]}, "seebeck_mass_in_electron_masses": {"300 K": [0.29, 0.29, 0.3, null], "600 K": [0.29, 0.29, 0.3, null], "900 K": [0.29, 0.29, 0.3, null]}, "highest_power_factor_over_relaxation_time_1e10_W_per_m_K2_s": {"300 K": 2.2, "600 K": 6.2, "900 K": 11}, "doping_at_that_power_factor_per_cm3": {"300 K": 1e+19, "600 K": 4e+19, "900 K": 7e+19}, "seebeck_coefficient_at_that_power_factor_microvolt_per_K": {"300 K": -129, "600 K": -136, "900 K": -134}, "gap_of_these_bands_eV": 2.91}, "structure": {"cell": {"a": 5.939, "b": 15.535, "c": 6.136}, "sites": [["Ba", "8h", 0, 0.1191, 0.5057], ["In", "4a", 0, 0, 0], ["Ga", "4e", 0, 0.25, 0.0651], ["O", "4c", 0.25, 0.25, 0.25], ["O", "8g", 0.25, 0.0113, 0.25], ["O", "8h", 0, 0.1459, 0.9296]], "relaxed_in": "r²SCAN", "starting_structure": "a calculated one from the Materials Project"}, "ground_state": {"method": "r²SCAN", "program": "dft", "energy_above_hull_meV_per_atom": 0, "magnetic_order": "none"}, "notes_on_the_results": {"notes": ["The bands are r²SCAN's, corrected by a fit to HSE06's own levels at 36 k-points. Near the edges the fit misses a point that is left out of it by about 1 meV, on average.", "The bands have a gap of 2.91 eV, against a gap of 2.11 eV in r²SCAN with spin–orbit coupling.", "Within 0.3 eV of their bottom, the conduction bands have minima at Γ (one valley).", "A null Seebeck coefficient at one doping is where the Fermi level would lie over 0.5 eV beyond the gap, which wasn't calculated.", "The remaining notes are on the crystal's structure and ground state.", "The crystal's relaxation began in space group Ima2 with 18 atoms in the primitive cell, and ended within 0.03 Å of the higher symmetry of space group Imma."], "on_the_method": {"known_error": "In our only tests with gaps over 1 eV in r²SCAN, on three oxides and TiCoSb, whose gaps reach 2.2 eV, it fell short of all 14 measured coefficients, typically by a third."}}, "run_times": {"this_property": ["r²SCAN+SOC single point with band energies, 6 runs (18 atoms, 32 k-points): from 23 s (bands at 6 k-points) to 92 s (bands at 72 k-points) on 16 vCPUs (AMD EPYC), summing to 4.8 min.", "Gaussian-process model of a hybrid's correction to the bands, 3 runs: 1 to 2 s each on 4 vCPUs (AMD EPYC), summing to 5 s.", "HSE06+SOC single point with band energies, 3 runs (18 atoms, 16 k-points, light settings): from 5.0 min (bands at 9 k-points) to 6.6 min (bands at 12 k-points) on 16 vCPUs (AMD EPYC), summing to 18 min.", "BoltzTraP2, band interpolation and Boltzmann transport (18 atoms, 7 bands, 167 irreducible k-points): 4 s on 4 vCPUs (AMD EPYC).", "BoltzTraP2, band interpolation and search for valleys (18 atoms, 7 bands, 167 irreducible k-points): 3 s on 4 vCPUs (AMD EPYC).", "Together these used 6.0 vCPU-hours."]}}